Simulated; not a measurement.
{"formula": "Tl2Y2Te3Se", "space_group": "P3m1", "property": "effective masses", "method": {"name": "r²SCAN+rVV10 without spin–orbit coupling or phonons, as the bare bands' conductivity masses, averaged over each edge's carriers at 300 K", "program": "The DFT code and BoltzTraP2 26.3.1", "known_error": "Without spin–orbit coupling, masses in compounds of Tl, Pb, Bi, Po or At can be far off, and in our tests on two lead chalcogenides were about four times the measured ones or more."}, "notes": ["A carrier's mass is the harmonic mean over directions.", "The distance to the next band is the least at one k-point, among the states within 0.1 eV of the edge.", "Spin–orbit coupling on its heavy atoms can change the masses markedly.", "The remaining notes are on the crystal's structure and ground state.", "Without spin–orbit coupling, a narrow gap in r²SCAN+rVV10 of a compound of Sb, Te, Hg or Tl can be too wide as well as too narrow.", "With spin–orbit coupling a gap in r²SCAN+rVV10 is usually too narrow, so it needn't be nearer the real one than the gap without."], "caution": "Some of these results are doubtful; see the notes after them.", "values": {"electron_mass_mₑ": 0.64, "electron_masses_by_direction_mₑ": {"in the ab plane": 0.43, "along c": 19}, "electron_density_of_states_mass_mₑ": 2.6, "effective_density_of_conduction_states_at_300_K_per_cm3": 1.1e+20, "conduction_bottom_at": "M", "distance_to_the_next_conduction_band_eV": 0.15, "hole_mass_mₑ": 0.26, "hole_masses_by_direction_mₑ": {"in the ab plane": 0.34, "along c": 0.18}, "hole_density_of_states_mass_mₑ": 0.26, "effective_density_of_valence_states_at_300_K_per_cm3": 3.4e+18, "valence_top_at": "Γ", "distance_to_the_next_valence_band_eV": 0.54}, "structure": {"cell": {"a": 4.323, "c": 16.154}, "sites": [["Tl", "1a", 0, 0, 0], ["Tl", "1b", "1/3", "2/3", 0.4872], ["Y", "1c", "2/3", "1/3", 0.231], ["Y", "1c", "2/3", "1/3", 0.7451], ["Te", "1a", 0, 0, 0.3436], ["Te", "1a", 0, 0, 0.6352], ["Te", "1b", "1/3", "2/3", 0.8565], ["Se", "1b", "1/3", "2/3", 0.1401]], "relaxed_in": "r²SCAN+rVV10", "starting_structure": "a calculated one from the Open Quantum Materials Database"}, "ground_state": {"method": "r²SCAN+rVV10", "program": "dft", "energy_above_hull_meV_per_atom": 15, "magnetic_order": "none"}, "notes_on_the_results": {"notes": ["With spin–orbit coupling the conduction bottom is at K, so the electrons' masses may differ from these."]}, "run_times": {"this_property": ["r²SCAN+rVV10 single point with band energies (8 atoms, 36 k-points, bands at 27 k-points): 15 s on 4 vCPUs (Intel Xeon).", "r²SCAN+rVV10 single point with band energies, 5 runs (8 atoms, 36 k-points): from 12 s (bands at 165 k-points) to 30 s (bands at 320 k-points) on 16 vCPUs (Intel Xeon), summing to 2.0 min.", "BoltzTraP2, band interpolation and Boltzmann transport (8 atoms, 4 bands, 659 irreducible k-points): 14 s on 4 vCPUs (AMD EPYC).", "Together these used 33 vCPU-minutes."]}}